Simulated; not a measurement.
{"formula": "Zn2MnS3", "space_group": "Cc", "property": "effective masses", "method": {"name": "r²SCAN without spin–orbit coupling or phonons, as the bare bands' conductivity masses, averaged over each edge's carriers at 300 K", "program": "The DFT code and BoltzTraP2 26.3.1", "known_error": "We have no test on magnets, whose masses depend strongly on the functional."}, "notes": ["A carrier's mass is the harmonic mean over directions.", "The distance to the next band is the least at one k-point, among the states within 0.1 eV of the edge.", "The masses are averaged over magnetic domains.", "The moments are held in their order, which a real crystal may have lost at 300 K. Another order, even of nearly the same energy, can halve or double a heavy mass.", "The remaining notes are on the crystal's structure and ground state.", "r²SCAN can choose the wrong magnetic order, or give one to a crystal that really has none."], "caution": "The crystal's structure or ground state is in some doubt; see the notes after the results.", "values": {"electron_mass_mₑ": 0.86, "electron_masses_by_direction_mₑ": {"at 5° from the normal to the bc plane": 0.77, "along b": 0.83, "at 5° from c": 1.0}, "electron_density_of_states_mass_mₑ": 0.74, "effective_density_of_conduction_states_at_300_K_per_cm3": 1.6e+19, "distance_to_the_next_conduction_band_of_its_spin_eV": 0.06, "hole_mass_mₑ": 1.8, "hole_masses_by_direction_mₑ": {"at 8° from a": 1.2, "along b": 1.5, "at 8° from the normal to the ab plane": 4.9}, "hole_density_of_states_mass_mₑ": 3.2, "effective_density_of_valence_states_at_300_K_per_cm3": 1.4e+20, "distance_to_the_next_valence_band_of_its_spin_eV": 0.01}, "structure": {"cell": {"a": 6.68, "b": 11.579, "c": 6.645, "beta": 109.29}, "sites": [["Zn", "4a", 0.0001, 0.0836, -0.0002], ["Zn", "4a", 0, 0.2475, 0.5], ["Mn", "4a", 0.501, 0.083, 0.4997], ["S", "4a", 0.1185, 0.0822, 0.3723], ["S", "4a", 0.1286, 0.2463, 0.8732], ["S", "4a", 0.1298, 0.412, 0.3804]], "relaxed_in": "r²SCAN", "starting_structure": "a calculated one from the Alexandria database"}, "ground_state": {"method": "r²SCAN", "program": "dft", "energy_above_hull_meV_per_atom": 13, "magnetic_order": "antiferromagnetic"}, "notes_on_the_results": {"notes": ["The magnetic cell is twice as large as the crystal's primitive cell. That folds the bands, so the next band can be the same one, brought from another wavevector.", "The remaining notes are on the crystal's structure and ground state.", "Without a U, the gap in r²SCAN of a compound with moments on an open d shell can be several times too narrow."]}, "run_times": {"this_property": ["r²SCAN single point with band energies, 5 runs (24 atoms, 96 k-points, spin-polarised): from 74 s (bands at 55 k-points) to 3.9 min (bands at 320 k-points) on 16 vCPUs (AMD EPYC), summing to 14 min.", "BoltzTraP2, band interpolation and Boltzmann transport (24 atoms, 22 bands, 589 irreducible k-points): 12 s on 4 vCPUs (AMD EPYC).", "Together these used 3.6 vCPU-hours."]}}